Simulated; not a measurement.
{"material": "amorphous Ta₅₀Ti₃₂Bi₁₈ oxide", "nominal_atomic_percent": {"Bi": 5.7, "O": 68.35, "Ta": 15.82, "Ti": 10.13}, "how_its_cells_were_made": "The learned potential PET-MAD-S 1.6 cooled 6 melts of about 100 atoms (starting temperature 3800 to 4300 K) at 84 to 95 K/ps, with its pressure corrected to DFT's, to 45% of their starting temperature, and then to 300 K in a few ps. VASP, in r²SCAN+rVV10 without spin, then relaxed each glass's atoms and volume at 0 K. Springs kept the hot anions from pairing. So fast a quench leaves more disorder than a real glass has, and the composition may really crystallise or unmix.", "cell": "Number 4 of 6. One cell's values scatter about the glass's.", "atoms_in_the_cell": {"Bi": 5, "O": 67, "Ta": 15, "Ti": 11}, "structure": {"method": "A learned potential's quench, last relaxed in r²SCAN+rVV10 by our DFT code.", "cubic_cell_side_angstrom": 11.07, "positions_angstrom": {"Bi": [[3.86, 3.37, 4.31], [10.25, 4.84, 8.24], [1.26, 1.3, 6.85], [3.88, 2.96, 0.22], [6.81, 6.11, 9.23]], "O": [[7.25, 10.13, 7.47], [5.72, 5.71, 0.49], [9.68, 3.51, 3.64], [10.43, 4.88, 1.61], [0.83, 0.62, 8.91], [8.69, 6.51, 4.67], [10.39, 8.97, 5.22], [0.02, 6.78, 10.66], [4.29, 6.67, 2.44], [1.9, 4.43, 2.07], [6.34, 4.37, 7.92], [7.92, 5.05, 2.23], [2.9, 8.99, 3.47], [5.02, 4.03, 6.0], [0.66, 4.01, 10.49], [4.17, 0.92, 3.01], [1.38, 7.08, 1.77], [1.43, 3.38, 4.61], [6.56, 1.03, 4.21], [5.99, 9.99, 2.02], [9.82, 0.91, 3.34], [1.73, 7.32, 5.34], [9.24, 8.37, 0.32], [0.12, 5.47, 4.03], [4.69, 7.06, 9.61], [6.24, 5.77, 4.38], [0.32, 8.21, 7.91], [5.57, 10.73, 9.54], [3.21, 2.17, 6.97], [8.7, 4.76, 6.81], [8.58, 9.54, 2.71], [2.14, 1.77, 10.58], [4.89, 8.71, 7.78], [11.0, 0.48, 0.23], [3.12, 5.39, 4.53], [5.15, 3.93, 2.62], [9.44, 2.58, 0.12], [8.54, 1.05, 5.66], [0.27, 9.7, 2.24], [6.93, 7.47, 2.05], [6.79, 8.73, 10.35], [7.11, 3.5, 0.16], [8.75, 5.26, 10.26], [0.92, 4.89, 6.94], [0.52, 2.31, 1.8], [2.5, 10.79, 1.08], [6.65, 6.78, 6.85], [8.89, 7.17, 8.64], [9.31, 9.86, 9.19], [9.87, 7.31, 2.68], [7.74, 1.32, 9.36], [7.44, 3.5, 4.86], [4.44, 3.18, 9.34], [0.63, 9.15, 10.68], [5.53, 1.47, 0.62], [5.97, 1.61, 7.13], [7.79, 10.89, 0.32], [7.6, 1.81, 2.18], [7.48, 8.9, 5.18], [4.12, 8.58, 0.39], [2.86, 5.56, 10.93], [10.55, 2.69, 8.57], [5.35, 10.27, 5.59], [4.57, 7.69, 5.11], [2.96, 9.9, 9.36], [1.65, 10.3, 6.38], [1.48, 0.52, 3.57]], "Ta": [[4.66, 9.08, 9.69], [6.94, 4.92, 6.12], [5.92, 0.72, 2.33], [8.37, 2.06, 4.02], [6.77, 0.34, 6.11], [6.01, 5.63, 2.55], [5.82, 8.46, 6.21], [1.67, 10.74, 10.44], [7.51, 8.97, 1.18], [7.5, 10.53, 9.41], [10.18, 8.2, 9.39], [0.16, 2.18, 10.27], [8.97, 8.39, 4.19], [10.99, 8.18, 1.31], [1.13, 5.44, 0.63]], "Ti": [[4.22, 6.73, 0.32], [7.66, 1.82, 0.07], [1.39, 5.32, 5.31], [3.28, 7.29, 3.93], [0.52, 3.63, 3.04], [8.74, 4.32, 0.62], [4.78, 2.96, 7.6], [9.44, 5.49, 3.36], [0.87, 8.73, 6.23], [2.82, 10.69, 2.87], [0.09, 0.56, 2.26]]}}, "density": {"method": "The volume that VASP's r²SCAN+rVV10 gave after the learned potential's quench.", "known_error": "It was 4% from the measured density (root mean square) in 45 oxide glasses and dense films.", "g_per_cm3": 6.56}, "thermal_conductivity": {"method": "Calculated by the harmonic theory of Allen and Feldman, in r²SCAN+rVV10 without spin, by our plane-wave PAW DFT code. That relaxed the cell's atoms again at its volume, to 0.003 eV/Å, and found its force constants by perturbation theory, at 500 eV and Γ. They were interpolated to 4×4×4 wavevectors, with the long-ranged forces of the Born charges. A mode's diffusivity sums its couplings to the others by the heat flux, and we gave that sum's delta function a Gaussian's standard deviation of 1.1 meV, which is four spacings of the lower half of the modes. The modes have Bose–Einstein statistics, and the structure is frozen at every temperature. Anharmonicity, the long free paths of sound waves, any electrons' heat and a film's interfaces are left out.", "known_error": "It usually reads low, and it failed its check on films. For about 55 bulk oxide glasses at room temperature, it gave a median 0.8 of the measured value, and 0.65 to 1.1 for eight in ten. About a quarter of those were measured as diffusivities, which we multiplied by our own heat capacities. For 19 oxide and nitride films the median was 0.8 too, but that range was 0.5 to 1.6, and it predicted the changes between one laboratory's films no better than assuming none. In–Zn and In–Ga–Zn oxides read 0.45 to 0.75, and no oxide of Hf or Zr could be checked. Other temperatures are nearly unchecked, and the cold values can be much lower still, as Si₃N₄'s was at 100 K.", "at_300_k_w_per_m_k": 0.684, "along_x_y_and_z_at_300_k_w_per_m_k": [0.673, 0.73, 0.65], "by_temperature_w_per_m_k": {"100 K": 0.336, "150 K": 0.462, "200 K": 0.557, "250 K": 0.629, "300 K": 0.684, "400 K": 0.757, "500 K": 0.801, "600 K": 0.828}}, "dielectric_response": {"method": "Perturbation theory in r²SCAN+rVV10 by our DFT code, on a shifted 2×2×2 mesh, with the ions' part from the harmonic modes at Γ. One soft mode can dominate that part in a cell.", "known_error": "These weren't themselves checked against measurements. In 356 oxide cells both constants were a median 2% above those of a method in VASP, whose static constant erred by about 25% against measured oxides. That one was 1.6 to 1.8 times too high for five of nine films with much La or Zr, and only 0.4 to 0.6 of the four highest measured constants, those of Nb₂O₅, SrTa₂O₆, LaLuO₃ and a bismuth borate.", "electronic_dielectric_constant": 4.69, "static_dielectric_constant": 24.0, "mean_born_charges_e": {"Bi": 4.48, "O": -2.58, "Ta": 6.36, "Ti": 5.0}}, "run_times": ["r²SCAN+rVV10 relaxation, perturbation theory with a field and Allen–Feldman sums in our DFT code (98 atoms): 543 s on 16 vCPUs (AMD EPYC)."]}